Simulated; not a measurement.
{"formula": "Ba2TiGe2O8", "space_group": "P4bm", "property": "the electronic and static permittivities, Born charges and optical vibrations at Γ", "method": {"name": "the dielectric response, starting from the crystal as relaxed in r²SCANh", "program": "our DFT code", "run_in": "r²SCANh", "as_run": ["Our DFT code calculated the response to a field and the vibrations at Γ by perturbation theory in r²SCANh, for the relaxed crystal. The force constants come from a coarser k-mesh than usual, and are corrected by the change that r²SCAN shows between the two."], "by_quantity": ["birefringence: r²SCANh, of the electrons alone, at long wavelengths; in size", "refractive index: r²SCANh, of the electrons alone, at long wavelengths"], "in_general": "Perturbation theory gives the electronic permittivity and, except in most magnets, the Born charges. Where it can't take the ground state's functional, another stands in. Harmonic vibrations give the ions' part. Against measurements, r²SCAN's electronic permittivity was typically 5% off (HSE06's 2%), at worst 31% high or 66% low, and the top frequency 3%. Across 120 crystals, r²SCAN's static permittivity was typically 4% off below 20, and 21% above. Our DFT code gives the electrons' response and force constants. A repeat uses VASP. Our own scripts take slopes where runs give only forces or Berry phases, impose symmetry and sum rules, find the modes, and apply Gonze and Lee's formulas."}, "notes": ["Our DFT code calculated the response to a field and the vibrations at Γ by perturbation theory in r²SCANh, for the relaxed crystal. The force constants come from a coarser k-mesh than usual, and are corrected by the change that r²SCAN shows between the two."], "values": {"electronic_permittivity": 3.15, "static_permittivity": 20.5, "refractive_index": 1.775, "birefringence": 0.023, "lowest_optical_vibration_at_Γ_in_cm⁻¹": 34, "highest_vibration_at_Γ_without_the_longitudinal_shift_in_cm⁻¹": 920, "highest_vibration_at_Γ_with_the_longitudinal_shift_in_cm⁻¹": 955}, "structure": {"cell": {"a": 8.741, "c": 5.361}, "sites": [["Ba", "4c", 0.1719, 0.6719, 0], ["Ti", "2a", 0, 0, 0.4425], ["Ge", "4c", 0.3682, 0.8682, 0.4781], ["O", "2a", 0, 0, 0.7556], ["O", "2b", 0.5, 0, 0.3429], ["O", "4c", 0.3727, 0.8727, 0.7961], ["O", "8d", 0.0805, 0.1986, 0.3304]], "relaxed_in": "r²SCANh", "starting_structure": "a measured one from the Crystallography Open Database"}, "notes_on_the_results": {"notes": ["Electronic permittivity ε∞, with the ions held: 3.18 in the plane of a and b and 3.09 along c, with a mean of 3.15. Well below the gap and above the vibrations, the mean gives a refractive index of 1.775, and the birefringence is 0.023, with the lower index for a field along c.", "Born charges in e, as means over directions, with their range over an element's sites: Ba +2.71, Ti +3.99, Ge +3.21, O −2.14 to −1.57.", "Static permittivity, with the ions free and the cell held: 26.7 in the plane of a and b and 8.21 along c, with a mean of 20.5. Of the 17.4 that the ions add to the mean, 11.4 comes from the vibration at 36 cm⁻¹ (kinetic energy 59% Ba, 27% O and 10% Ge). The polar vibrations' mean frequency, weighted by what each adds and taken over inverse squares, is 43 cm⁻¹.", "Optical vibrations at Γ, without the longitudinal shift, run from 34 to 920 cm⁻¹, and number 75. The lowest one's kinetic energy is 100% Ba, and the highest one's 86% O and 10% Ti. With the field that a long polar wave brings, the highest frequency in any direction is 955 cm⁻¹, and that vibration's kinetic energy is 77% O and 17% Ti."]}, "run_times": {"this_calculation": ["Our DFT code, r²SCANh DFPT Γ-point phonons with their ground state (26 atoms, 8 k-points): 64 min on 16 vCPUs (Intel Xeon).", "Our DFT code, r²SCAN DFPT Γ-point phonons with their ground state, 2 runs (26 atoms): 8.1 min (8 k-points) and 15 min (24 k-points) on 16 vCPUs (Intel Xeon).", "Our DFT code, r²SCANh single point (26 atoms, 8 k-points): 34 s on 16 vCPUs (Intel Xeon).", "Our DFT code, r²SCANh DFPT permittivity and Born charges with their ground state (26 atoms, 8 k-points): 8.5 min on 16 vCPUs (Intel Xeon).", "Together these used 26 vCPU-hours."]}}